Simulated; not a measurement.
{"formula": "HfZrS6", "space_group": "Pm", "property": "lattice thermal conductivity", "of": {"temperature_K": 600}, "method": {"name": "the phonons' Boltzmann equation with three-phonon, four-phonon and isotope scattering, and wave-like tunnelling between branches, on forces from r²SCAN+rVV10", "program": "The DFT code, phono3py 4.13 and FourPhonon 1.3, with our own scripts for the force constants", "known_error": "In our test of r²SCAN+rVV10 near 300 K on 14 crystals of layers or chains, and none of molecules, it was typically a factor of 1.4 from the measured value, and mostly too high."}, "notes": ["Hf and Zr are ordered here on sites with like surroundings, over which a real sample may mix them at random. The conductivity is the ordered model's. Scattering by disorder is left out, so the disordered alloy's may be several times lower, above all where it mixes unlike masses.", "The conductivity is a mean over directions, for the perfect lattice as it is at 0 K, whether or not that survives to this temperature.", "The force constants were fitted to the forces in 178 randomly displaced supercells, with Born charges found by perturbation theory with r²SCAN.", "Across weak bonds the value is the least sure: in three layered crystals, other random supercells moved it by 11 to 24%, and the ratio of the best direction to the worst by up to 37%.", "The strongest bonds set the cubic forces' share, which says little of a loosely held atom.", "The carriers' medians are weighted by the heat that each mode carries, and that of the free path needn't be the product of the other two. These medians follow whichever modes still carry the heat, so more scattering can raise them.", "The carriers' speed along a direction is only its part that way, and the figures that name no direction are of the mean.", "Branches are counted from the lowest at each wavevector.", "The phonons' mesh has 1,309 wavevectors, and a listed mode's share of the heat is that of all its equivalent wavevectors together. The modes nearest Γ also stand for the longer waves that the mesh misses, so their shares, and those of the lowest frequencies, depend on the mesh.", "Tunnelling between branches is in the conductivity, and is left out of the shares of the heat and of the medians.", "An element's sites are numbered in the order in which the structure lists them.", "Wavevectors q are in the reciprocal axes of the conventional cell.", "The values leave out spin–orbit coupling.", "The remaining notes are on the crystal's structure and ground state.", "The gap in r²SCAN+rVV10 is typically 20 to 30% too narrow, by our tests."], "structure": {"cell": {"a": 5.125, "b": 3.616, "c": 9.001, "beta": 97.41}, "sites": [["Hf", "1a", 0, 0, 0], ["Zr", "1b", 0.4303, 0.5, 0.6905], ["S", "1a", 0.1865, 0, 0.516], ["S", "1a", 0.478, 0, 0.9007], ["S", "1a", 0.5898, 0, 0.5132], ["S", "1b", 0.2441, 0.5, 0.1722], ["S", "1b", 0.839, 0.5, 0.175], ["S", "1b", 0.9532, 0.5, 0.7931]], "relaxed_in": "r²SCAN+rVV10", "starting_structure": "a calculated one from the Materials Project"}, "values": {"conductivity_W_per_m_K": 5.2, "conductivity_by_axis_W_per_m_K": {"a": 4.7, "b": 10, "c": 0.89}, "principal_conductivities_W_per_m_K": [0.84, 4.7, 10], "isotopically_pure_conductivity_W_per_m_K": 5.2, "conductivity_in_100_nm_grains_W_per_m_K": 3.5, "conductivity_by_axis_within_one_100_nm_grain_W_per_m_K": {"a": 3.3, "b": 6.6, "c": 0.5}, "frequency_below_which_heat_is_carried_in_100_nm_grains_cm-1": {"50%": 68, "90%": 165}, "percent_of_heat_by_the_lowest_three_branches_in_100_nm_grains": 67, "lattice_thermal_diffusivity_mm2_per_s": 2.7, "isochoric_heat_capacity_MJ_per_m3_K": 1.94, "heat_carriers": {"median_free_path_nm": 35, "median_speed_km_per_s": 2.6, "median_lifetime_ps": 12, "percent_of_heat_capacity_that_carries_half_the_heat": 1.3}, "heat_carriers_along_the_best_direction": {"median_speed_km_per_s": 2.7, "median_lifetime_ps": 12, "percent_of_heat_capacity_that_carries_half_the_heat": 0.8}, "heat_carriers_along_the_worst_direction": {"median_speed_km_per_s": 1.6, "median_lifetime_ps": 41, "percent_of_heat_capacity_that_carries_half_the_heat": 0.08}, "frequency_below_which_heat_is_carried_cm-1": {"50%": 55, "90%": 145}, "percent_of_heat_by_frequency_cm-1": {"0 to 20": 11, "20 to 40": 22, "40 to 60": 21, "60 to 80": 17, "80 to 100": 10, "100 to 120": 5, "120 to 140": 4, "140 to 160": 3, "160 to 180": 2, "180 to 200": 1, "over 200": 4}, "percent_of_heat_by_branch": {"1": 19, "2": 25, "3": 32, "4": 6, "5": 3, "6": 1, "7 to 24": 13}, "modes_that_carry_the_most_heat": [{"branch": 3, "at": "q = (0, 1/17, 0)", "equivalent_wavevectors": 2, "frequency_cm-1": 32, "speed_km_per_s": 5.8, "lifetime_ps": 74, "percent_of_heat": 3.5}, {"branch": 3, "at": "q = (1/11, 1/17, 0)", "equivalent_wavevectors": 4, "frequency_cm-1": 40, "speed_km_per_s": 4.9, "lifetime_ps": 48, "percent_of_heat": 2.9}, {"branch": 3, "at": "q = (0, 1/17, 1/7)", "equivalent_wavevectors": 4, "frequency_cm-1": 35, "speed_km_per_s": 5.3, "lifetime_ps": 40, "percent_of_heat": 2.8}, {"branch": 2, "at": "q = (1/11, 0, 0)", "equivalent_wavevectors": 2, "frequency_cm-1": 16, "speed_km_per_s": 2.6, "lifetime_ps": 250, "percent_of_heat": 2.6}, {"branch": 3, "at": "q = (1/11, 1/17, −1/7)", "equivalent_wavevectors": 4, "frequency_cm-1": 40, "speed_km_per_s": 4.7, "lifetime_ps": 38, "percent_of_heat": 2.0}, {"branch": 2, "at": "q = (0, 1/17, 0)", "equivalent_wavevectors": 2, "frequency_cm-1": 15, "speed_km_per_s": 2.8, "lifetime_ps": 170, "percent_of_heat": 1.8}, {"branch": 3, "at": "q = (1/11, 1/17, 1/7)", "equivalent_wavevectors": 4, "frequency_cm-1": 42, "speed_km_per_s": 4.6, "lifetime_ps": 32, "percent_of_heat": 1.5}, {"branch": 1, "at": "q = (0, 1/17, 1/7)", "equivalent_wavevectors": 4, "frequency_cm-1": 17, "speed_km_per_s": 2.5, "lifetime_ps": 71, "percent_of_heat": 1.1}], "heat_capacity_weighted_anharmonic_linewidth_percent_of_frequency": 3.1, "that_linewidth_without_four_phonon_scattering_percent": 2.0, "cubic_forces_at_classical_thermal_displacements_percent_of_harmonic": 23, "four_phonon_percent_of_heat_carrying_phonons_scattering": 14, "tunnelling_percent_of_conductivity": 3}, "ground_state": {"method": "r²SCAN+rVV10", "program": "dft", "energy_above_hull_meV_per_atom": 0, "magnetic_order": "none"}, "notes_on_the_results": {"notes": ["The direction of the lowest principal value lies 1° from the normal to a and b.", "The conductivity would be 21% higher without four-phonon scattering, and 4% lower in the relaxation-time approximation.", "Our own correction for the longest sound waves, which phono3py's mesh samples poorly, gives 10% of the conductivity.", "The grains' walls are taken to scatter every phonon. The conductivity in grains includes 0.16 W/(m K) of tunnelling, which was calculated again with the walls' scattering added to the modes' widths. The values by axis within one grain include tunnelling.", "Tunnelling isn't calculated again for the mean values without four-phonon scattering and with one isotope of each element, but is held at 0.16 W/(m K).", "By the fitted force constants, the lowest optical mode at Γ is 78 cm⁻¹, moving the atoms mostly along a, with 57% of its kinetic energy on S (22% on S3 and 22% on S1), 26% on Hf and 18% on Zr; and the lowest mode of the waves that double the cell, at q = (0, 0, 1/2), is 20 cm⁻¹, moving the atoms mostly along a, with 41% of its kinetic energy on Hf, 38% on S and 20% on Zr. Under 40 cm⁻¹ the fit can be off by tens of cm⁻¹, and can hide a weak instability. A mode can be low because its atoms are heavy, so these shares needn't show which atom is held most loosely.", "A separate calculation of its harmonic spectrum, by frozen waves, found no imaginary mode at its own wavevectors."]}, "run_times": {"this_property": ["Drawing of randomly displaced supercells: 2 s on 4 vCPUs (AMD EPYC).", "r²SCAN+rVV10 single point, 128 runs: from 7 s (40 atoms, 2×2×2 k-mesh) to 30 s (40 atoms, 3×3×3 k-mesh) on 16 vCPUs, summing to 25 min.", "r²SCAN+rVV10 single point, 54 runs: from 12 s (24 atoms, 12 k-points) to 25 s (32 atoms, 2×2×2 k-mesh) on 4 vCPUs (AMD EPYC), summing to 17 min.", "r²SCAN DFPT permittivity and Born charges with their ground state (8 atoms, 150 k-points, further k-points of its own for the field's response): 42 s on 16 vCPUs (AMD EPYC).", "phono3py and FourPhonon, phonon Boltzmann transport with three-phonon scattering and randomly sampled four-phonon processes, after a fit of force constants to given forces (8 atoms, 1,309 three-phonon q-points): 5.7 min on 16 vCPUs (AMD EPYC).", "Together these used 9.5 vCPU-hours."]}}